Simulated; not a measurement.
{"series": "dissociative adsorption, as the face changes (reaction: Zn(CH₃)₂(g) → ZnCH₃* + CH₃*; crystal: InP; cover of the other sites: none)", "what_changes": "the face", "about": "These values are gathered from the members' own records, and the series may have further members that aren't given here. A pair of members is compared in the methods that have both. The methods disagree on it if two put it in opposite orders, each by more than any stated margin, and it's otherwise too close to tell if one is within that margin. Signs are counted likewise. A percentage is null where the mean size is within the margin. Agreement between methods doesn't show that they're right.", "quantities": [{"quantity": "the barrier from the lowest earlier minimum on the surface to the saddle, in eV", "methods_and_checks": ["Plane-wave PAW DFT on slabs in the DFT code, with no zero-point terms. A learned potential proposed the structures, r²SCAN+rVV10 converged them, and any other method is a single point on those. This sort of step missed our check against measurements. Against 3 measured activation energies of hydrides' and HCl's sticking on Si(001) and Ge(001), with zero-point terms added and the lowest of our mechanisms for each, r²SCAN+rVV10 was off by 0.33 eV on average (98% of their mean size), and too low in each. On the same structures the error was 0.26 eV (77%) in HSE06-D3(BJ), 0.21 eV (62%) in rev-vdW-DF2, 0.19 eV (57%) in RPBE. An apparent activation energy of sticking is only a rough measure of the saddle's energy from the gas. RPBE has no dispersion term, so can put a state that dispersion binds, as it does a large adsorbed molecule, far too high. The methods' agreement is therefore also counted without it."], "members": [{"member": "(001)-2×4 with mixed dimers, at the two atoms of one dimer (bare In and bare P)", "note": "A path with no barrier was found."}, {"member": "(110), at two bonded surface atoms (bare In and bare P)", "r²SCAN+rVV10": 0.42, "HSE06-D3(BJ)": 0.42, "rev-vdW-DF2": 0.33, "RPBE": 0.08, "ωB97M-V": 0.45}, {"member": "(111)A-2×2, at two bonded surface atoms (bare In and bare P)", "r²SCAN+rVV10": 0.04, "HSE06-D3(BJ)": 0.06, "rev-vdW-DF2": 0.19, "RPBE": 0.19, "ωB97M-V": 0.11}], "agreement": {"margin": 0.03, "all methods but RPBE": {"on_each_member's_sign": {"agree": 2, "disagree": 0}, "on_each_pair's_order": {"agree": 1, "disagree": 0}}, "all methods": {"on_each_member's_sign": {"agree": 2, "disagree": 0}, "on_each_pair's_order": {"agree": 0, "disagree": 1}}, "HSE06-D3(BJ) against r²SCAN+rVV10": {"on_each_member's_sign": {"agree": 2, "disagree": 0}, "on_each_pair's_order": {"agree": 1, "disagree": 0}, "mean_difference": 0.01, "mean_absolute_difference_as_percent_of_the_mean_size": 4.3, "mean_absolute_difference_in_changes_between_members_as_percent_of_their_mean_size": 5.3}, "rev-vdW-DF2 against r²SCAN+rVV10": {"on_each_member's_sign": {"agree": 2, "disagree": 0}, "on_each_pair's_order": {"agree": 1, "disagree": 0}, "mean_difference": 0.03, "mean_absolute_difference_as_percent_of_the_mean_size": 52.2, "mean_absolute_difference_in_changes_between_members_as_percent_of_their_mean_size": 63.2}, "ωB97M-V against r²SCAN+rVV10": {"on_each_member's_sign": {"agree": 2, "disagree": 0}, "on_each_pair's_order": {"agree": 1, "disagree": 0}, "mean_difference": 0.05, "mean_absolute_difference_as_percent_of_the_mean_size": 21.7, "mean_absolute_difference_in_changes_between_members_as_percent_of_their_mean_size": 10.5}, "RPBE against r²SCAN+rVV10": {"on_each_member's_sign": {"agree": 2, "disagree": 0}, "on_each_pair's_order": {"agree": 0, "disagree": 1}, "mean_difference": -0.095, "mean_absolute_difference_as_percent_of_the_mean_size": 106.5, "mean_absolute_difference_in_changes_between_members_as_percent_of_their_mean_size": 128.9}}}, {"quantity": "the largest rise on the whole way from the reactants to the products, any desorption included, in eV", "methods_and_checks": ["Plane-wave PAW DFT on slabs in the DFT code, with no zero-point terms. A learned potential proposed the structures, r²SCAN+rVV10 converged them, and any other method is a single point on those. This sort of step missed our check against measurements. Against 3 measured activation energies of hydrides' and HCl's sticking on Si(001) and Ge(001), with zero-point terms added and the lowest of our mechanisms for each, r²SCAN+rVV10 was off by 0.33 eV on average (98% of their mean size), and too low in each. On the same structures the error was 0.26 eV (77%) in HSE06-D3(BJ), 0.21 eV (62%) in rev-vdW-DF2, 0.19 eV (57%) in RPBE. An apparent activation energy of sticking is only a rough measure of the saddle's energy from the gas. RPBE has no dispersion term, so can put a state that dispersion binds, as it does a large adsorbed molecule, far too high. The methods' agreement is therefore also counted without it."], "members": [{"member": "(001)-2×4 with mixed dimers, at the two atoms of one dimer (bare In and bare P)", "note": "A path with no barrier was found. The rise from the adsorbed complex is unknown."}, {"member": "(110), at two bonded surface atoms (bare In and bare P)", "r²SCAN+rVV10": 0.42, "HSE06-D3(BJ)": 0.42, "rev-vdW-DF2": 0.33, "RPBE": 0.4, "ωB97M-V": 0.45}, {"member": "(111)A-2×2, at two bonded surface atoms (bare In and bare P)", "r²SCAN+rVV10": 0.04, "HSE06-D3(BJ)": 0.06, "rev-vdW-DF2": 0.19, "RPBE": 0.43, "ωB97M-V": 0.11}], "agreement": {"margin": 0.03, "all methods but RPBE": {"on_each_member's_sign": {"agree": 2, "disagree": 0}, "on_each_pair's_order": {"agree": 1, "disagree": 0}}, "all methods": {"on_each_member's_sign": {"agree": 2, "disagree": 0}, "on_each_pair's_order": {"agree": 0, "disagree": 0, "too_close_to_tell": 1}}, "HSE06-D3(BJ) against r²SCAN+rVV10": {"on_each_member's_sign": {"agree": 2, "disagree": 0}, "on_each_pair's_order": {"agree": 1, "disagree": 0}, "mean_difference": 0.01, "mean_absolute_difference_as_percent_of_the_mean_size": 4.3, "mean_absolute_difference_in_changes_between_members_as_percent_of_their_mean_size": 5.3}, "rev-vdW-DF2 against r²SCAN+rVV10": {"on_each_member's_sign": {"agree": 2, "disagree": 0}, "on_each_pair's_order": {"agree": 1, "disagree": 0}, "mean_difference": 0.03, "mean_absolute_difference_as_percent_of_the_mean_size": 52.2, "mean_absolute_difference_in_changes_between_members_as_percent_of_their_mean_size": 63.2}, "ωB97M-V against r²SCAN+rVV10": {"on_each_member's_sign": {"agree": 2, "disagree": 0}, "on_each_pair's_order": {"agree": 1, "disagree": 0}, "mean_difference": 0.05, "mean_absolute_difference_as_percent_of_the_mean_size": 21.7, "mean_absolute_difference_in_changes_between_members_as_percent_of_their_mean_size": 10.5}, "RPBE against r²SCAN+rVV10": {"on_each_member's_sign": {"agree": 2, "disagree": 0}, "on_each_pair's_order": {"agree": 0, "disagree": 0, "too_close_to_tell": 1}, "mean_difference": 0.185, "mean_absolute_difference_as_percent_of_the_mean_size": 89.1, "mean_absolute_difference_in_changes_between_members_as_percent_of_their_mean_size": 107.9}}}, {"quantity": "the saddle's energy from the gas, in eV", "methods_and_checks": ["Plane-wave PAW DFT on slabs in the DFT code, with no zero-point terms. A learned potential proposed the structures, r²SCAN+rVV10 converged them, and any other method is a single point on those. This sort of step missed our check against measurements. Against 3 measured activation energies of hydrides' and HCl's sticking on Si(001) and Ge(001), with zero-point terms added and the lowest of our mechanisms for each, r²SCAN+rVV10 was off by 0.33 eV on average (98% of their mean size), and too low in each. On the same structures the error was 0.26 eV (77%) in HSE06-D3(BJ), 0.21 eV (62%) in rev-vdW-DF2, 0.19 eV (57%) in RPBE. An apparent activation energy of sticking is only a rough measure of the saddle's energy from the gas. RPBE has no dispersion term, so can put a state that dispersion binds, as it does a large adsorbed molecule, far too high. The methods' agreement is therefore also counted without it."], "members": [{"member": "(001)-2×4 with mixed dimers, at the two atoms of one dimer (bare In and bare P)", "note": "A path with no barrier was found."}, {"member": "(110), at two bonded surface atoms (bare In and bare P)", "r²SCAN+rVV10": -0.57, "HSE06-D3(BJ)": -0.63, "rev-vdW-DF2": -0.29, "RPBE": 0.4, "ωB97M-V": -0.51}, {"member": "(111)A-2×2, at two bonded surface atoms (bare In and bare P)", "r²SCAN+rVV10": -0.51, "HSE06-D3(BJ)": -0.59, "rev-vdW-DF2": -0.2, "RPBE": 0.43, "ωB97M-V": -0.45}], "agreement": {"margin": 0.03, "all methods but RPBE": {"on_each_member's_sign": {"agree": 2, "disagree": 0}, "on_each_pair's_order": {"agree": 1, "disagree": 0}}, "all methods": {"on_each_member's_sign": {"agree": 0, "disagree": 2}, "on_each_pair's_order": {"agree": 0, "disagree": 0, "too_close_to_tell": 1}}, "HSE06-D3(BJ) against r²SCAN+rVV10": {"on_each_member's_sign": {"agree": 2, "disagree": 0}, "on_each_pair's_order": {"agree": 1, "disagree": 0}, "mean_difference": -0.07, "mean_absolute_difference_as_percent_of_the_mean_size": 13.0, "mean_absolute_difference_in_changes_between_members_as_percent_of_their_mean_size": 33.3}, "rev-vdW-DF2 against r²SCAN+rVV10": {"on_each_member's_sign": {"agree": 2, "disagree": 0}, "on_each_pair's_order": {"agree": 1, "disagree": 0}, "mean_difference": 0.295, "mean_absolute_difference_as_percent_of_the_mean_size": 54.6, "mean_absolute_difference_in_changes_between_members_as_percent_of_their_mean_size": 50.0}, "ωB97M-V against r²SCAN+rVV10": {"on_each_member's_sign": {"agree": 2, "disagree": 0}, "on_each_pair's_order": {"agree": 1, "disagree": 0}, "mean_difference": 0.06, "mean_absolute_difference_as_percent_of_the_mean_size": 11.1, "mean_absolute_difference_in_changes_between_members_as_percent_of_their_mean_size": 0.0}, "RPBE against r²SCAN+rVV10": {"on_each_member's_sign": {"agree": 0, "disagree": 2}, "on_each_pair's_order": {"agree": 0, "disagree": 0, "too_close_to_tell": 1}, "mean_difference": 0.955, "mean_absolute_difference_as_percent_of_the_mean_size": 176.9, "mean_absolute_difference_in_changes_between_members_as_percent_of_their_mean_size": 50.0}}}, {"quantity": "the adsorption energy, in eV", "methods_and_checks": ["Plane-wave PAW DFT on slabs in the DFT code, with no zero-point terms. A learned potential proposed the structures, r²SCAN+rVV10 converged them, and any other method is a single point on those. This sort of step missed our check against measurements. Against 3 measured activation energies of hydrides' and HCl's sticking on Si(001) and Ge(001), with zero-point terms added and the lowest of our mechanisms for each, r²SCAN+rVV10 was off by 0.33 eV on average (98% of their mean size), and too low in each. On the same structures the error was 0.26 eV (77%) in HSE06-D3(BJ), 0.21 eV (62%) in rev-vdW-DF2, 0.19 eV (57%) in RPBE. An apparent activation energy of sticking is only a rough measure of the saddle's energy from the gas. RPBE has no dispersion term, so can put a state that dispersion binds, as it does a large adsorbed molecule, far too high. The methods' agreement is therefore also counted without it."], "members": [{"member": "(001)-2×4 with mixed dimers, at the two atoms of one dimer (bare In and bare P)", "r²SCAN+rVV10": -0.6, "HSE06-D3(BJ)": -0.7, "rev-vdW-DF2": -0.41, "RPBE": 0.23, "ωB97M-V": -0.59}, {"member": "(110), at two bonded surface atoms (bare In and bare P)", "r²SCAN+rVV10": -0.99, "HSE06-D3(BJ)": -1.05, "rev-vdW-DF2": -0.62, "RPBE": 0.32, "ωB97M-V": -0.95}, {"member": "(111)A-2×2, at two bonded surface atoms (bare In and bare P)", "r²SCAN+rVV10": -0.55, "HSE06-D3(BJ)": -0.65, "rev-vdW-DF2": -0.39, "RPBE": 0.24, "ωB97M-V": -0.55}], "agreement": {"margin": 0.03, "all methods but RPBE": {"on_each_member's_sign": {"agree": 3, "disagree": 0}, "on_each_pair's_order": {"agree": 2, "disagree": 0, "too_close_to_tell": 1}}, "all methods": {"on_each_member's_sign": {"agree": 0, "disagree": 3}, "on_each_pair's_order": {"agree": 0, "disagree": 2, "too_close_to_tell": 1}}, "HSE06-D3(BJ) against r²SCAN+rVV10": {"on_each_member's_sign": {"agree": 3, "disagree": 0}, "on_each_pair's_order": {"agree": 3, "disagree": 0}, "mean_difference": -0.0867, "mean_absolute_difference_as_percent_of_the_mean_size": 12.1, "mean_absolute_difference_in_changes_between_members_as_percent_of_their_mean_size": 9.1}, "rev-vdW-DF2 against r²SCAN+rVV10": {"on_each_member's_sign": {"agree": 3, "disagree": 0}, "on_each_pair's_order": {"agree": 2, "disagree": 0, "too_close_to_tell": 1}, "mean_difference": 0.24, "mean_absolute_difference_as_percent_of_the_mean_size": 33.6, "mean_absolute_difference_in_changes_between_members_as_percent_of_their_mean_size": 47.7}, "ωB97M-V against r²SCAN+rVV10": {"on_each_member's_sign": {"agree": 3, "disagree": 0}, "on_each_pair's_order": {"agree": 3, "disagree": 0}, "mean_difference": 0.0167, "mean_absolute_difference_as_percent_of_the_mean_size": 2.3, "mean_absolute_difference_in_changes_between_members_as_percent_of_their_mean_size": 9.1}, "RPBE against r²SCAN+rVV10": {"on_each_member's_sign": {"agree": 0, "disagree": 3}, "on_each_pair's_order": {"agree": 0, "disagree": 2, "too_close_to_tell": 1}, "mean_difference": 0.977, "mean_absolute_difference_as_percent_of_the_mean_size": 136.9, "mean_absolute_difference_in_changes_between_members_as_percent_of_their_mean_size": 118.2}}}, {"quantity": "the reaction energy, in eV", "methods_and_checks": ["Plane-wave PAW DFT on slabs in the DFT code, with no zero-point terms. A learned potential proposed the structures, r²SCAN+rVV10 converged them, and any other method is a single point on those. This sort of step missed our check against measurements. Against 3 measured activation energies of hydrides' and HCl's sticking on Si(001) and Ge(001), with zero-point terms added and the lowest of our mechanisms for each, r²SCAN+rVV10 was off by 0.33 eV on average (98% of their mean size), and too low in each. On the same structures the error was 0.26 eV (77%) in HSE06-D3(BJ), 0.21 eV (62%) in rev-vdW-DF2, 0.19 eV (57%) in RPBE. An apparent activation energy of sticking is only a rough measure of the saddle's energy from the gas. RPBE has no dispersion term, so can put a state that dispersion binds, as it does a large adsorbed molecule, far too high. The methods' agreement is therefore also counted without it."], "members": [{"member": "(001)-2×4 with mixed dimers, at the two atoms of one dimer (bare In and bare P)", "r²SCAN+rVV10": -1.17, "HSE06-D3(BJ)": -1.29, "rev-vdW-DF2": -0.97, "RPBE": -0.59, "ωB97M-V": -1.19}, {"member": "(110), at two bonded surface atoms (bare In and bare P)", "r²SCAN+rVV10": -1.33, "HSE06-D3(BJ)": -1.48, "rev-vdW-DF2": -1.08, "RPBE": -0.36, "ωB97M-V": -1.36}, {"member": "(111)A-2×2, at two bonded surface atoms (bare In and bare P)", "r²SCAN+rVV10": -1.88, "HSE06-D3(BJ)": -2.04, "rev-vdW-DF2": -1.45, "RPBE": -0.88, "ωB97M-V": -1.72}], "agreement": {"margin": 0.03, "all methods but RPBE": {"on_each_member's_sign": {"agree": 3, "disagree": 0}, "on_each_pair's_order": {"agree": 3, "disagree": 0}}, "all methods": {"on_each_member's_sign": {"agree": 3, "disagree": 0}, "on_each_pair's_order": {"agree": 2, "disagree": 1}}, "HSE06-D3(BJ) against r²SCAN+rVV10": {"on_each_member's_sign": {"agree": 3, "disagree": 0}, "on_each_pair's_order": {"agree": 3, "disagree": 0}, "mean_difference": -0.143, "mean_absolute_difference_as_percent_of_the_mean_size": 9.8, "mean_absolute_difference_in_changes_between_members_as_percent_of_their_mean_size": 5.6}, "rev-vdW-DF2 against r²SCAN+rVV10": {"on_each_member's_sign": {"agree": 3, "disagree": 0}, "on_each_pair's_order": {"agree": 3, "disagree": 0}, "mean_difference": 0.293, "mean_absolute_difference_as_percent_of_the_mean_size": 20.1, "mean_absolute_difference_in_changes_between_members_as_percent_of_their_mean_size": 32.4}, "ωB97M-V against r²SCAN+rVV10": {"on_each_member's_sign": {"agree": 3, "disagree": 0}, "on_each_pair's_order": {"agree": 3, "disagree": 0}, "mean_difference": 0.0367, "mean_absolute_difference_as_percent_of_the_mean_size": 4.8, "mean_absolute_difference_in_changes_between_members_as_percent_of_their_mean_size": 26.8}, "RPBE against r²SCAN+rVV10": {"on_each_member's_sign": {"agree": 3, "disagree": 0}, "on_each_pair's_order": {"agree": 2, "disagree": 1}, "mean_difference": 0.85, "mean_absolute_difference_as_percent_of_the_mean_size": 58.2, "mean_absolute_difference_in_changes_between_members_as_percent_of_their_mean_size": 59.2}}}]}